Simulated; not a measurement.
{"material": "amorphous Al₅₇Si₃₃B₁₀ oxide", "family": "silicate glasses and oxynitrides", "design": {"base": "Al", "second": "B", "second_percent": 10, "third": "Si", "third_percent": 33, "fourth": null, "fourth_percent": 0, "nitrogen": 0}, "nominal_atomic_percent": {"Al": 21.39, "B": 3.75, "O": 62.48, "Si": 12.38}, "method": "One cell of this glass, which learned potentials quenched from the melt and DFT then relaxed. One cell's values scatter about the glass's. Springs kept the hot anions from pairing. So fast a quench leaves more disorder than a real glass has, and the composition may really crystallise or unmix. VASP then calculated the cells in r²SCAN+rVV10 at one k-point, without spin. A cell counts as relaxed if no force is over 0.15 eV/Å. A learned potential proposes how the ions follow a strain or a field, and directions in which it slides are pinned. That can leave one cell's modulus a fifth too high. The moduli are Voigt's averages, an upper bound. Neighbours are counted within 1.32 times the cation's usual distance to its three nearest anions, and their means are over the cations. The mean bond length averages each kind of bond's median. The formation energy is from the elements' crystals and molecules, whose runs had their own cutoff and k-meshes, with no correction. The electrons' responses are plain r²SCAN's. The spectrum is of independent electrons on a finer mesh, with the empty bands raised by HSE06's shift. Tauc's line is fitted where α is 30,000 to 200,000 per cm, and no gap is given where it ends well below the cells' lowest transitions. The index is at 633 nm, from ε∞ in a finite field, with that spectrum's dispersion.", "check_against_measurements": {"summary": "Against measurements on dense films and bulk glasses of oxides and oxynitrides, this method's mean error, and its root-mean-square error in a change, were: density 1% low and 5% (45 cases); Young's modulus 18% low and 21% (29 cases); index 1% high and 3% (34 cases); dielectric constant κ 3% low and 37% (76 cases); Tauc gap 13% low and 23% (31 cases, and 1 with no value). Over amorphous materials of all sorts, they were 1% high and 2% for 50 bond lengths, and 1% high and 13% for 53 coordination numbers. No formation energy or thermal conductivity was compared.", "properties": {"density": {"bar": "met", "least_change_taken_as_resolved": "12%"}, "Young's modulus": {"bar": "missed, with an error in a change of 21% (23% among films), against a bar of 11% and 64% for predicting no change", "least_change_taken_as_resolved": "26%"}, "refractive index": {"bar": "missed, with an error in a change of 4.1% among films, against a bar of 3.5% and 19% for predicting no change", "least_change_taken_as_resolved": "7%"}, "dielectric constant κ": {"bar": "missed, with an error in a change of 37% (45% among films), against a bar of 15% and 90% for predicting no change", "least_change_taken_as_resolved": "45%"}, "Tauc gap": {"bar": "missed, with an error in a change of 23%, against a bar of 9% and 39% for predicting no change", "least_change_taken_as_resolved": "26%"}, "mean bond length": {"bar": "missed, with an error in a change of 2.7% among films, against a bar of 2% and 22% for predicting no change", "least_change_taken_as_resolved": "4%"}, "mean coordination number": {"bar": "missed, with an error in a change of 13% (15% among films), against a bar of 10% and 69% for predicting no change", "least_change_taken_as_resolved": "17%"}}}, "atoms_in_the_cell": {"Al": 22, "B": 4, "O": 65, "Si": 13}, "density_g_per_cm3": 2.684, "youngs_modulus_gpa": 99.278, "mean_coordination": 4.026, "mean_bond_length_angstrom": 1.693, "formation_energy_ev_per_atom": -3.026, "bulk_modulus_gpa": 78.265, "shear_modulus_gpa": 38.522, "failures": [], "structure_from_the_learned_potential": {"cubic_cell_side_angstrom": 10.828, "positions_angstrom": {"Al": [[4.35, 4.188, 10.519], [3.075, 2.011, 3.702], [3.122, 6.679, 0.974], [3.162, 9.447, 9.919], [6.853, 5.471, 10.404], [4.306, 7.17, 9.095], [6.065, 0.304, 10.398], [9.277, 7.765, 8.77], [5.518, 4.801, 7.873], [6.14, 7.407, 2.193], [9.069, 5.637, 5.687], [0.079, 2.272, 9.25], [8.886, 0.019, 5.032], [3.848, 1.38, 6.087], [4.934, 8.197, 4.702], [8.191, 3.589, 7.811], [1.563, 4.466, 3.532], [1.576, 3.834, 0.241], [4.823, 9.546, 7.026], [0.312, 5.941, 1.41], [8.083, 2.266, 3.168], [2.185, 9.873, 5.295]], "B": [[8.66, 6.18, 3.061], [6.486, 2.844, 0.723], [9.973, 8.505, 6.265], [2.4, 6.059, 7.386]], "O": [[1.443, 2.822, 4.211], [5.179, 0.478, 6.829], [3.665, 7.942, 10.701], [0.709, 1.042, 2.689], [1.515, 3.342, 9.092], [2.86, 6.355, 8.597], [3.277, 4.366, 3.303], [6.534, 10.647, 8.788], [5.976, 4.15, 0.564], [2.361, 4.728, 6.964], [4.176, 3.875, 8.716], [10.24, 8.915, 7.662], [7.141, 10.595, 0.799], [3.164, 2.657, 0.14], [0.334, 2.307, 0.218], [1.844, 0.316, 0.579], [5.394, 6.582, 7.602], [8.559, 5.273, 10.688], [7.622, 7.898, 8.271], [10.761, 0.691, 8.597], [7.06, 4.677, 8.706], [4.182, 0.015, 10.643], [1.584, 7.048, 1.627], [7.402, 6.589, 3.068], [2.82, 0.631, 4.827], [1.323, 8.566, 4.546], [7.599, 6.464, 6.037], [9.825, 6.132, 8.494], [2.013, 7.056, 6.549], [10.338, 7.162, 5.954], [6.054, 8.557, 6.185], [0.913, 4.344, 1.937], [10.344, 0.987, 5.078], [2.939, 5.05, 0.291], [3.794, 9.215, 5.626], [5.738, 3.992, 6.369], [7.097, 2.476, 4.565], [1.086, 5.847, 4.364], [9.48, 6.558, 1.871], [9.804, 0.179, 0.959], [5.17, 5.868, 9.967], [9.71, 2.83, 3.312], [8.603, 8.895, 1.996], [1.48, 10.278, 6.801], [3.692, 1.328, 2.248], [9.08, 4.138, 6.472], [5.538, 8.672, 3.175], [4.239, 8.936, 8.534], [4.626, 6.334, 2.055], [7.056, 7.217, 0.609], [7.431, 2.564, 1.617], [4.324, 6.559, 4.628], [7.72, 0.13, 6.289], [8.349, 0.388, 3.233], [9.312, 5.506, 3.979], [1.546, 9.522, 9.302], [9.613, 3.49, 9.038], [7.259, 2.153, 7.862], [0.283, 5.146, 10.591], [5.752, 4.507, 3.728], [2.877, 2.126, 7.259], [9.465, 8.074, 10.456], [5.882, 2.0, 10.684], [9.433, 9.224, 5.335], [4.453, 2.455, 4.805]], "Si": [[5.845, 3.397, 4.898], [8.43, 10.479, 1.723], [1.084, 7.147, 5.236], [6.815, 0.701, 7.455], [2.714, 3.516, 7.993], [0.652, 10.144, 8.133], [6.769, 7.337, 7.039], [0.048, 1.929, 3.911], [0.403, 0.918, 1.113], [3.288, 1.131, 0.721], [9.772, 5.047, 9.673], [8.631, 7.684, 0.918], [4.464, 5.451, 3.482]]}}, "structure_relaxed_by_dft": {"cubic_cell_side_angstrom": 10.81, "positions_angstrom": {"Al": [[4.339, 4.178, 10.501], [3.091, 2.046, 3.701], [3.117, 6.668, 0.971], [3.164, 9.433, 9.908], [6.838, 5.471, 10.393], [4.299, 7.165, 9.073], [6.052, 0.299, 10.388], [9.271, 7.757, 8.76], [5.51, 4.808, 7.88], [6.118, 7.387, 2.171], [9.073, 5.626, 5.686], [0.067, 2.265, 9.239], [8.859, 0.018, 5.024], [3.836, 1.367, 6.074], [4.921, 8.19, 4.678], [8.181, 3.584, 7.799], [1.551, 4.448, 3.535], [1.576, 3.823, 0.233], [4.801, 9.524, 7.0], [0.318, 5.924, 1.415], [8.075, 2.267, 3.172], [2.172, 9.871, 5.266]], "B": [[8.64, 6.151, 3.052], [6.477, 2.845, 0.73], [9.945, 8.487, 6.255], [2.382, 6.058, 7.362]], "O": [[1.442, 2.816, 4.226], [5.16, 0.472, 6.828], [3.67, 7.929, 10.686], [0.717, 1.04, 2.693], [1.504, 3.335, 9.085], [2.85, 6.36, 8.571], [3.272, 4.326, 3.314], [6.536, 10.623, 8.785], [5.962, 4.152, 0.565], [2.331, 4.72, 6.947], [4.161, 3.869, 8.696], [10.233, 8.898, 7.65], [7.127, 10.567, 0.806], [3.158, 2.656, 0.135], [0.331, 2.298, 0.223], [1.849, 0.31, 0.584], [5.389, 6.583, 7.583], [8.543, 5.289, 10.679], [7.627, 7.897, 8.235], [10.738, 0.685, 8.585], [7.062, 4.676, 8.697], [4.182, 0.014, 10.628], [1.587, 7.037, 1.632], [7.378, 6.557, 3.03], [2.81, 0.644, 4.802], [1.294, 8.572, 4.523], [7.596, 6.448, 6.015], [9.819, 6.126, 8.482], [2.001, 7.052, 6.517], [10.311, 7.14, 5.936], [6.036, 8.542, 6.155], [0.927, 4.325, 1.931], [10.326, 0.975, 5.086], [2.932, 5.047, 0.279], [3.779, 9.202, 5.596], [5.738, 4.015, 6.371], [7.107, 2.479, 4.579], [1.081, 5.85, 4.328], [9.475, 6.54, 1.87], [9.789, 0.163, 0.962], [5.16, 5.853, 9.926], [9.703, 2.822, 3.31], [8.589, 8.865, 2.01], [1.49, 10.259, 6.787], [3.7, 1.345, 2.249], [9.094, 4.127, 6.471], [5.528, 8.658, 3.15], [4.231, 8.924, 8.516], [4.611, 6.306, 2.045], [7.032, 7.213, 0.59], [7.42, 2.574, 1.63], [4.307, 6.55, 4.613], [7.684, 0.121, 6.27], [8.332, 0.387, 3.234], [9.285, 5.475, 3.976], [1.548, 9.498, 9.289], [9.583, 3.484, 9.039], [7.24, 2.154, 7.844], [0.283, 5.137, 10.579], [5.747, 4.494, 3.723], [2.862, 2.114, 7.241], [9.452, 8.071, 10.444], [5.875, 1.995, 10.671], [9.398, 9.207, 5.332], [4.465, 2.451, 4.818]], "Si": [[5.849, 3.396, 4.909], [8.416, 10.449, 1.729], [1.068, 7.147, 5.208], [6.796, 0.696, 7.448], [2.698, 3.506, 7.974], [0.654, 10.119, 8.117], [6.764, 7.33, 7.01], [0.055, 1.92, 3.919], [0.405, 0.906, 1.118], [3.29, 1.132, 0.725], [9.754, 5.042, 9.663], [8.617, 7.661, 0.92], [4.454, 5.429, 3.477]]}}, "run_times": ["melt and quench on the learned potential PET-MAD-S 1.6 (with VASP's single points, to correct its pressure), 6 runs (96 to 104 atoms): 8,415 to 8,962 s each on 4 vCPUs (AMD EPYC).", "r²SCAN+rVV10 relaxation in VASP, 6 runs (96 to 104 atoms): 283 to 625 s each on 16 vCPUs (AMD EPYC, Intel Xeon).", "r²SCAN response to a field in VASP, 4 runs (96 to 101 atoms): 883 to 2,445 s each on 16 vCPUs (AMD EPYC).", "r²SCAN response to a field in VASP (again, by damped steps, as the Born charges had missed their sum rule) (101 atoms): 1,943 s on 16 vCPUs (AMD EPYC).", "r²SCAN+rVV10 force constants in VASP, 4 runs (96 to 101 atoms): 429 to 673 s each on 16 vCPUs (AMD EPYC, Intel Xeon).", "r²SCAN+rVV10 elastic constants in VASP, 6 runs (96 to 104 atoms): 605 to 967 s each on 16 vCPUs (AMD EPYC, Intel Xeon).", "HSE06 levels in VASP, 4 runs (96 to 101 atoms): 118 to 162 s each on 16 vCPUs (AMD EPYC, Intel Xeon).", "r²SCAN optical spectrum in VASP, 4 runs (96 to 101 atoms): 398 to 570 s each on 16 vCPUs (AMD EPYC, Intel Xeon)."]}